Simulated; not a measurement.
{"material": "amorphous Cu₅₅Zr₄₅", "family": "amorphous metals", "design": {"base": "Cu", "second": "Zr", "second_percent": 45, "third": null, "third_percent": 0, "fourth": null, "fourth_percent": 0}, "nominal_atomic_percent": {"Cu": 55.0, "Zr": 45.0}, "method": "The learned potential PET-MAD-S 1.6 cooled 6 melts of about 100 atoms (starting temperature 1800 K) at 14 K/ps, with its pressure corrected to DFT's, to 45% of their starting temperature, and then to 300 K in a few ps. r²SCAN then relaxed each glass's atoms and volume at 0 K. So fast a quench leaves more disorder than a real glass has, and the composition may really crystallise or unmix. VASP then calculated the cells in r²SCAN at one k-point, without spin. A cell counts as relaxed if no force is over 0.15 eV/Å. For the moduli, our DFT code relaxed the atoms of each cell further, to a tolerance of 0.01 eV/Å, in r²SCAN at one k-point, at VASP's volume and with spin treated as in VASP. In the cells that gave moduli, atoms moved by up to 0.32 Å, so some of the moduli are of a slightly different structure from the other values'. Our DFT code then relaxed the atoms again under each of six strains, at ±1%. A cell gives no moduli if an atom then moves by over 0.15 Å. The cells that stay elastic may be stiffer than the others. One k-point is coarse for a metal, so a finer mesh could move the moduli either way. The moduli are Voigt's averages, an upper bound. Neighbours are counted within the mean of their solid-angle shells, and their means are over the atoms. The mean bond length averages each kind of bond's median. In the list of neighbours alone, the pairs of Zr with any metal are instead counted up to the first minimum in each pair's radial distribution function, pooled over our metallic glasses: 3.82 Å for Cu–Zr and 4.18 Å for Zr–Zr. Those minima are broad, and cutoffs that were 0.1 Å shorter would lower the count around Zr by 2%. The longest of those pairs needn't touch. The solid-angle shells leave out a large atom's furthest neighbours, so the mean coordination number is under this list's average of 13.2, and the mean bond length is shorter than it would be over this list's pairs. Counts up to those minima weren't in the check against measurements. The formation energy is from the elements' crystals and molecules, whose runs had their own cutoff and k-meshes, with no correction.", "check_against_measurements": {"summary": "Against measurements on amorphous metals, this method's mean error, and its root-mean-square error in a change, were: density 3% high and 9% (31 cases); Young's modulus 9% low and 17% (58 cases, and 2 with no value). Over amorphous materials of all sorts, they were 1% high and 2% for 50 bond lengths, and 1% high and 13% for 53 coordination numbers. No formation energy or thermal conductivity was compared. Magnetisations were compared almost only for alloys rich in Fe, Co and Ni. The spins start parallel, so a dilute alloy can keep a moment here and really be no ferromagnet, as Co₄₅Y₅₅ did, with 0.12 T. Moduli for which DFT relaxed the atoms under strain, as here, weren't compared with measurements. In those that were, a learned potential proposed how the atoms shift, which relaxes them less fully, and so gives stiffer values. So this record's method is probably further below measured moduli, on average, than that comparison shows.", "properties": {"density": {"bar": "missed, with an error in a change of 9%, against a bar of 5.5% and 80% for predicting no change", "least_change_taken_as_resolved": "10%"}, "Young's modulus": {"bar": "unchecked", "least_change_taken_as_resolved": "22%"}}}, "density_g_per_cm3": {"mean": 7.513, "standard_error": 0.005, "cells": 6}, "youngs_modulus_gpa": {"mean": 72.585, "standard_error": 3.475, "cells": 4}, "mean_coordination": {"mean": 12.067, "standard_error": 0.03, "cells": 6}, "mean_bond_length_angstrom": {"mean": 2.869, "standard_error": 0.002, "cells": 6}, "formation_energy_ev_per_atom": {"mean": -0.057, "standard_error": 0.002, "cells": 6}, "reuss_lower_bound_on_youngs_modulus_gpa": 62.474, "neighbours": {"Cu": {"Cu": {"number": 4.745, "median_distance_angstrom": 2.58}, "Zr": {"number": 6.461, "median_distance_angstrom": 2.84}}, "Zr": {"Cu": {"number": 7.896, "median_distance_angstrom": 2.84}, "Zr": {"number": 7.652, "median_distance_angstrom": 3.318}}}, "notes_on_the_results": {"remarks": ["Cell 1 gave no elastic constants. An atom moved by over 0.15 Å under a strain of 1%, which doesn't count as elastic.", "Cell 2 gave no elastic constants. An atom moved by over 0.15 Å under a strain of 1%, which doesn't count as elastic."]}, "run_times": ["tight r²SCAN relaxation in our DFT code, 6 runs (98 to 102 atoms): 34 to 118 s each on 16 vCPUs (AMD EPYC, Intel Xeon).", "r²SCAN relaxations in our DFT code at a strain of each sign, 31 runs (98 to 102 atoms): 68 to 244 s each on 16 vCPUs (AMD EPYC, Intel Xeon)."]}